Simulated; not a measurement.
{"formula": "ScPt2B", "space_group": "P6_222", "property": "orbital make-up of the electronic states", "method": {"name": "r²SCAN, with Löwdin's projections of the states", "program": "our DFT code", "known_error": "In our tests on 61 crystals, our DFT code and VASP agreed within 0.05 eV on a centre and 1 point on a share nine times in ten, but another choice of orbitals often changes a share by 10 to 60% of itself, and typically moves a centre by 0.1 eV, or by 0.3 for an early metal's d and 0.7 for a metal's p."}, "notes": ["Our DFT code projects the states on free atoms' orbitals, made orthogonal by Löwdin's method, and our own script averages over energy, so counts and shares are approximate.", "A shell's centre is the mean energy of the middle 80% of its filled states, over all its element's atoms, and its marks are the means around their 10% and 90% points. Its count includes its share of the bonds, so a formally empty shell has one too.", "Energies are from the Fermi level, and states are counted down to −12 eV, or −17 for Sc 3d and B 2p. A shell may have gaps between its marks, so its centre is a mean and needn't be a level. Weight in a distant band can pull a mark far out, and the centre too.", "Densities of states are of both spins, and are converged to about 5%, except beside narrow peaks and in dips. Those at the Fermi level are averaged over about 0.1 eV, so beside a steep edge they take in its tail.", "The rest of the states lies in shells that aren't named, such as most elements' outer s, or in no orbital, as between the atoms. Most metals' empty p shells aren't projected on, so their neighbours' counts and shares take in part of that weight.", "The d shell of Sc is wide enough to take in part of the neighbours' states, so its weight in the filled states and at the Fermi level can be too high.", "These states are calculated without spin–orbit coupling, which would split Pt 5d."], "values": {"filled_shells": {"Sc 3d": {"electrons_per_atom": 1.7, "centre_eV": -2.54, "lower_mark_eV": -6.2, "upper_mark_eV": -0.4}, "Pt 5d": {"electrons_per_atom": 8.9, "centre_eV": -4.06, "lower_mark_eV": -6.5, "upper_mark_eV": -2.0}, "B 2p": {"electrons_per_atom": 2.7, "centre_eV": -4.83, "lower_mark_eV": -7.2, "upper_mark_eV": -1.0}}, "states_at_the_fermi_level_per_eV_per_atom": 0.16, "mean_states_per_eV_per_atom_in_ranges_from_the_fermi_level": {"−1.5 to 0 eV": 0.39, "−0.3 to 0 eV": 0.29, "0 to 0.3 eV": 0.072, "0 to 1.5 eV": 0.36}, "shares_at_the_fermi_level_percent": {"Sc 3d": 53, "Pt 5d": 18, "B 2p": 14, "the rest": 16}, "states_at_the_fermi_level_per_eV_per_atom_of_its_element": {"Sc 3d": 0.34, "Pt 5d": 0.058, "B 2p": 0.088}}, "structure": {"cell": {"a": 5.135, "c": 7.914}, "sites": [["Sc", "3c", 0.5, 0, 0], ["Pt", "6i", 0.1515, 0.303, 0], ["B", "3d", 0.5, 0, 0.5]], "relaxed_in": "r²SCAN", "starting_structure": "a calculated one, made by putting other elements into a structure from the Materials Project or the Crystallography Open Database and relaxing it with the learned potential PET-OMat"}, "ground_state": {"method": "r²SCAN", "program": "our DFT code", "energy_above_hull_meV_per_atom": 10, "magnetic_order": "none"}, "notes_on_the_results": {"notes": ["Within 1.5 eV of the Fermi level the density of states, per eV and atom and averaged over about 0.1 eV, is highest (0.83) at the upper end of that range. Within 1.5 eV of the Fermi level it is lowest (0.065) at +0.15 eV.", "The remaining notes are on the crystal's structure and ground state.", "Spin–orbit coupling takes the ground state's density of states at the Fermi level from 0.16 to 0.09 per eV per atom."]}, "run_times": {"this_property": ["Our DFT code, r²SCAN single point with density of states (12 atoms, 320 k-points, 2,025-point k-mesh for the density of states): 32 s on 16 vCPUs (AMD EPYC)."]}}